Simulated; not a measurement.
{"formula": "TlPd2Se3", "space_group": "P-3m1", "property": "electronic permittivity and Born charges", "method": {"name": "HSE06 perturbation theory, with the ions held, on the structure from r²SCAN", "program": "dft", "known_error": "In our tests of HSE06 on 19 crystals without moments, the electronic permittivity was typically 2% from the measured one, and at worst 35% too low."}, "notes": ["The structure's stability wasn't tested in HSE06.", "The values leave out spin–orbit coupling."], "caution": "Some of these results are doubtful; see the notes after them.", "structure": {"cell": {"a": 7.414, "c": 5.957}, "sites": [["Tl", "2d", "1/3", "2/3", 0.3551], ["Pd", "1a", 0, 0, 0], ["Pd", "3e", 0.5, 0, 0], ["Se", "6i", 0.1694, 0.8306, 0.7853]], "relaxed_in": "r²SCAN", "starting_structure": "a calculated one from the Materials Project"}, "values": {"electronic_permittivity": null, "refractive_index": null, "principal_refractive_indices": null, "birefringence": null, "reflectance_below_the_gap": null, "electronic_polarisability_Å3_per_formula_unit": null, "electronic_permittivity_tensor": null, "born_charges_e": null}, "ground_state": {"method": "r²SCAN", "program": "dft", "energy_above_hull_meV_per_atom": 0, "magnetic_order": "none"}, "notes_on_the_results": {"notes": ["The numbers that follow are only as calculated, and are too unsure to count as results. The response to a field didn't converge with the k-points of our usual mesh, and no finer one was run. The DFT code puts the error of ε∞ at 4.8.", "Electronic permittivity ε∞, with the ions held: 19.58 in the plane of a and b and 16.63 along c, with a mean of 18.60. Well below the gap and above the vibrations, the mean gives a refractive index of 4.312, and the birefringence is 0.347, with the lower index for a field along c.", "Born charges in e, as means over directions: Tl +2.35 (principal values +2.03, +2.03 and +2.98), Pd1 +2.72 (principal values −0.54, +4.35 and +4.35), Pd2 +0.39 (principal values −1.70, +1.03 and +1.84), Se −1.43 (principal values −2.26, −1.42 and −0.61).", "Where the gap without exact exchange is narrow or closed, as it is here, HSE06's electronic permittivity can be far off.", "The remaining notes are on the crystal's structure and ground state.", "Without spin–orbit coupling, a narrow gap in r²SCAN of a compound of Sb, Te, Hg or Tl can be too wide as well as too narrow."]}, "run_times": {"this_property": ["HSE06 single point (12 atoms, 36 k-points): 30 s on 16 vCPUs (Intel Xeon).", "HSE06 DFPT permittivity and Born charges with their ground state (12 atoms, 36 k-points, 6×6×6 k-mesh for the field's response in a reduced basis, 2×2×2 k-mesh for the exact exchange in that response): 21 min on 32 vCPUs (Intel Xeon).", "Together these used 11 vCPU-hours."]}}